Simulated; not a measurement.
{"material": "amorphous Sb₃₆Te₃₈Se₂₆", "family": "infrared chalcogenide glasses", "design": {"base": "Sb", "second": "Se", "second_percent": 26, "third": "Te", "third_percent": 38, "fourth": null, "fourth_percent": 0}, "nominal_atomic_percent": {"Sb": 36.0, "Se": 26.0, "Te": 38.0}, "method": "One cell of this glass, which learned potentials quenched from the melt and DFT then relaxed. One cell's values scatter about the glass's. The melts were cooled under a load, which was chosen to bring six trial glasses near their measured densities. So fast a quench leaves more disorder than a real glass has, and the composition may really crystallise or unmix. The cells were relaxed in r²SCAN+rVV10 at one k-point, without spin, first by VASP and then more tightly by our DFT code, which moved this cell's atoms by up to 0.84 Å. The density, the neighbours, the spectrum and HSE06's levels are our DFT code's, of the cells as it left them. The moduli, the formation energy and any dielectric constant are VASP's, of the cells as VASP had left them. A cell counts as relaxed if no force is over 0.15 eV/Å. A learned potential proposes how the ions follow a strain or a field, and directions in which it slides are pinned. That can leave one cell's modulus a fifth too high. The moduli are Voigt's averages, an upper bound. Neighbours are counted within 0.4 Å of the sum of their covalent radii but not across four-membered rings, and their means are over the atoms. The mean bond length averages each kind of bond's median. The formation energy is from the elements' crystals and molecules, whose runs had their own cutoff and k-meshes, with no correction. The electrons' responses are plain r²SCAN's. The spectrum is our DFT code's, of independent electrons on a 2×2×2 mesh, with the empty bands raised by HSE06's shift. Tauc's line is fitted where α is 100,000 to 400,000 per cm. The index is at 1550 nm, from that spectrum alone. The index leaves out the defects' absorption, below the Tauc gap or under 0.25 eV in r²SCAN. From that cut up to the foot of the range of Tauc's fit, or to 0.2 eV above the cut if that is higher, ε₂ is capped by a curve of Tauc's form, (1 − cut/E)², which is scaled to meet the spectrum there, so that ε₂ falls to zero with no step. That shape is a choice. The cut, and the share of ε₂ that the cap keeps, are the whole glass's. A nearly gapless cell's index can be a fifth from the others'. The gap between a cell's HSE06 levels is left out where its gap at Γ in r²SCAN+rVV10 is under 0.25 eV, as such a cell may have a lower state with spin.", "check_against_measurements": {"summary": "Against measurements on chalcogenide films and glasses, this method's mean error, and its root-mean-square error in a change, were: density 3% low and 4% (32 cases, and 1 with no value); Young's modulus 14% low and 20% (32 cases); index 7% high and 11% (18 cases); dielectric constant κ 4% high and 24% (8 cases, and 2 with no value); Tauc gap 22% low and 29% (27 cases). Over amorphous materials of all sorts, they were 1% high and 2% for 50 bond lengths, and 1% high and 13% for 53 coordination numbers. Between like materials the Tauc gap did no better than predicting no change. There were too few cases to judge dielectric constant κ. No formation energy or thermal conductivity was compared. The check didn't have the cap on the spectrum, or our DFT code's relaxation, spectra and levels, so the errors with those are untested.", "properties": {"density": {"bar": "met", "least_change_taken_as_resolved": "10%"}, "Young's modulus": {"bar": "missed, with an error in a change of 20%, against a bar of 13% and 44% for predicting no change", "least_change_taken_as_resolved": "22%"}, "refractive index": {"bar": "missed, with an error in a change of 11%, against a bar of 3.5% and 22% for predicting no change", "least_change_taken_as_resolved": "13%"}, "mean bond length": {"bar": "missed, with an error in a change of 2.7% among films, against a bar of 2% and 22% for predicting no change", "least_change_taken_as_resolved": "4%"}, "mean coordination number": {"bar": "missed, with an error in a change of 13% (15% among films), against a bar of 10% and 69% for predicting no change", "least_change_taken_as_resolved": "17%"}}, "failed": {"Tauc gap, between like materials": "an error in a change of 29%, against a bar of 9% and 24% for predicting no change"}}, "atoms_in_the_cell": {"Sb": 36, "Se": 26, "Te": 38}, "density_g_per_cm3": 5.678, "youngs_modulus_gpa": null, "mean_coordination": 2.58, "mean_bond_length_angstrom": 2.802, "formation_energy_ev_per_atom": -0.075, "refractive_index": 4.266, "tauc_gap_ev": 0.852, "bulk_modulus_gpa": null, "shear_modulus_gpa": null, "hse06_gap_between_levels_at_gamma_ev": null, "failures": [], "structure_from_the_learned_potential": {"cubic_cell_side_angstrom": 14.748, "positions_angstrom": {"Sb": [[14.159, 1.716, 6.093], [7.961, 9.443, 13.283], [5.848, 13.897, 1.706], [10.056, 2.14, 13.72], [0.526, 14.061, 9.305], [6.116, 4.324, 7.001], [3.336, 1.738, 8.106], [12.872, 9.881, 3.773], [11.975, 10.688, 10.232], [13.55, 1.795, 1.867], [14.3, 6.972, 9.753], [6.646, 4.704, 14.464], [7.578, 7.009, 10.335], [2.562, 8.775, 4.991], [4.045, 14.01, 11.17], [0.583, 8.249, 1.831], [10.374, 2.396, 4.403], [5.614, 10.767, 4.256], [13.061, 5.457, 4.004], [2.05, 11.85, 2.473], [2.405, 0.903, 3.535], [9.403, 10.614, 4.843], [6.786, 7.733, 2.118], [11.809, 9.223, 14.54], [7.614, 12.246, 10.0], [2.554, 3.944, 0.876], [14.382, 5.715, 13.408], [9.559, 12.325, 0.86], [2.395, 4.779, 5.469], [1.398, 10.574, 10.482], [6.467, 3.162, 3.273], [3.955, 7.377, 11.225], [11.701, 3.338, 10.227], [7.177, 2.262, 10.673], [9.26, 9.971, 7.693], [10.961, 6.49, 8.048]], "Se": [[12.06, 3.855, 5.861], [2.959, 12.263, 9.233], [12.991, 7.251, 1.217], [5.535, 8.336, 9.429], [6.205, 7.252, 12.851], [8.938, 9.234, 10.849], [4.652, 2.554, 5.775], [10.981, 5.987, 10.583], [3.504, 12.505, 0.238], [6.79, 10.922, 7.881], [12.042, 8.969, 8.193], [8.464, 7.242, 7.643], [4.348, 13.456, 3.795], [10.013, 11.368, 13.219], [7.478, 2.5, 0.988], [11.769, 11.675, 5.262], [10.446, 10.03, 1.896], [4.003, 10.469, 6.305], [0.603, 3.153, 3.38], [0.216, 10.599, 0.852], [0.647, 5.008, 11.109], [3.746, 1.567, 1.412], [7.004, 8.452, 4.584], [0.599, 14.077, 2.537], [8.276, 4.082, 12.434], [12.01, 3.616, 12.891]], "Te": [[1.623, 14.452, 6.658], [6.013, 14.485, 9.021], [2.015, 6.892, 14.504], [13.924, 8.629, 11.991], [11.41, 3.637, 1.739], [0.17, 6.586, 5.893], [5.803, 1.04, 12.975], [5.672, 11.441, 12.311], [7.717, 12.849, 5.594], [0.563, 10.758, 5.13], [11.407, 7.673, 4.922], [11.944, 14.519, 14.677], [9.015, 1.436, 6.949], [10.292, 12.635, 8.744], [5.059, 3.99, 9.695], [3.791, 9.28, 2.377], [2.155, 1.448, 10.81], [8.429, 4.853, 4.486], [8.206, 14.59, 3.39], [14.086, 11.452, 8.513], [4.135, 3.952, 13.234], [12.804, 0.674, 8.371], [4.284, 6.466, 6.733], [2.175, 14.408, 13.945], [3.416, 9.776, 12.691], [9.906, 7.224, 13.908], [0.369, 2.95, 14.113], [12.396, 0.266, 4.184], [1.317, 3.72, 7.836], [12.755, 14.301, 12.047], [10.149, 0.935, 11.085], [9.265, 3.658, 8.521], [7.819, 13.827, 12.972], [6.92, 11.241, 1.373], [0.338, 12.688, 12.674], [1.994, 8.244, 8.874], [4.971, 5.532, 2.563], [9.169, 6.186, 1.918]]}}, "structure_relaxed_by_dft": {"cubic_cell_side_angstrom": 14.889, "positions_angstrom": {"Sb": [[14.207, 1.778, 6.218], [8.035, 9.625, 13.352], [6.04, 14.013, 1.827], [10.118, 2.438, 13.668], [0.49, 14.246, 9.422], [6.104, 4.432, 7.047], [3.375, 1.819, 8.198], [13.063, 10.031, 3.889], [12.085, 10.703, 10.437], [13.673, 1.816, 1.926], [14.498, 7.075, 9.77], [6.86, 4.77, 14.657], [7.64, 7.089, 10.443], [2.514, 9.03, 5.201], [4.045, 14.135, 11.311], [0.582, 8.22, 1.783], [10.472, 2.484, 4.349], [5.614, 10.926, 4.251], [13.144, 5.593, 4.02], [2.073, 11.981, 2.512], [2.374, 0.926, 3.524], [9.549, 10.512, 4.905], [6.831, 7.861, 2.251], [11.93, 9.474, 14.675], [7.722, 12.367, 9.935], [2.593, 3.996, 0.842], [14.264, 5.509, 13.506], [9.618, 12.582, 0.749], [2.366, 4.855, 5.518], [1.31, 10.649, 10.64], [6.588, 3.206, 3.265], [4.055, 7.438, 11.406], [12.222, 3.709, 9.87], [7.178, 2.065, 10.693], [9.344, 10.03, 7.79], [11.033, 6.584, 8.131]], "Se": [[12.096, 3.976, 5.835], [2.885, 12.447, 9.452], [13.037, 7.49, 1.231], [5.592, 8.407, 9.582], [6.354, 7.256, 12.945], [9.018, 9.323, 10.873], [4.673, 2.649, 5.83], [11.083, 6.021, 10.673], [3.679, 12.557, 0.284], [6.838, 10.991, 7.907], [12.008, 9.096, 8.275], [8.555, 7.298, 7.722], [4.546, 13.767, 3.882], [10.044, 11.505, 13.258], [7.657, 2.545, 0.993], [11.817, 11.761, 5.343], [10.677, 10.43, 1.888], [4.043, 10.741, 6.38], [0.624, 3.112, 3.446], [0.295, 10.666, 0.989], [0.56, 5.101, 11.203], [3.783, 1.708, 1.48], [6.974, 8.629, 4.72], [0.681, 14.276, 2.273], [8.461, 4.171, 12.55], [12.368, 2.965, 12.36]], "Te": [[1.539, 14.666, 6.793], [6.13, 14.677, 9.032], [1.699, 6.985, 14.364], [13.846, 8.742, 11.961], [11.683, 3.812, 1.679], [0.129, 6.656, 5.944], [5.742, 1.191, 13.132], [5.655, 11.458, 12.24], [7.82, 12.778, 5.582], [0.522, 11.059, 5.211], [11.496, 7.798, 4.999], [12.06, 14.398, 0.319], [9.17, 1.477, 6.871], [10.346, 12.681, 8.666], [5.149, 3.977, 9.756], [3.732, 9.287, 2.566], [2.185, 1.457, 10.911], [8.538, 4.939, 4.475], [8.537, 14.448, 3.396], [14.176, 11.526, 8.695], [4.298, 4.014, 13.423], [12.858, 0.734, 8.511], [4.257, 6.561, 6.761], [2.423, 14.399, 13.963], [3.509, 9.796, 12.939], [10.01, 7.502, 14.099], [0.414, 2.919, 14.206], [12.547, 0.322, 4.265], [1.389, 3.814, 7.942], [12.9, 14.043, 12.623], [9.735, 0.363, 11.672], [9.528, 3.428, 8.778], [7.7, 13.93, 13.104], [6.95, 11.294, 1.398], [0.374, 12.68, 12.958], [2.054, 8.389, 9.022], [5.113, 5.534, 2.552], [9.239, 6.312, 1.995]]}}, "structure_as_vasp_had_left_it": {"cubic_cell_side_angstrom": 14.872, "positions_angstrom": {"Sb": [[14.225, 1.678, 6.163], [8.058, 9.553, 13.365], [6.024, 13.955, 1.792], [10.148, 2.335, 13.851], [0.498, 14.102, 9.406], [6.017, 4.496, 7.064], [3.298, 1.793, 8.168], [13.021, 9.99, 3.833], [12.078, 10.815, 10.338], [13.704, 1.787, 1.865], [14.529, 6.935, 9.789], [6.794, 4.789, 14.647], [7.628, 7.033, 10.462], [2.492, 9.107, 5.257], [4.09, 14.191, 11.285], [0.563, 8.289, 1.813], [10.534, 2.466, 4.266], [5.629, 10.938, 4.307], [13.125, 5.594, 4.026], [2.038, 11.947, 2.422], [2.374, 0.888, 3.527], [9.531, 10.44, 4.918], [6.78, 7.829, 2.306], [11.918, 9.467, 14.609], [7.701, 12.362, 10.035], [2.638, 3.949, 0.935], [14.53, 5.736, 13.52], [9.564, 12.614, 0.685], [2.293, 4.859, 5.503], [1.251, 10.602, 10.765], [6.567, 3.171, 3.333], [4.004, 7.438, 11.303], [11.73, 3.171, 10.286], [7.295, 2.231, 10.658], [9.341, 9.944, 7.813], [11.025, 6.442, 8.17]], "Se": [[12.156, 3.897, 5.834], [2.855, 12.416, 9.56], [13.057, 7.437, 1.174], [5.614, 8.364, 9.505], [6.305, 7.279, 12.927], [8.994, 9.286, 10.87], [4.583, 2.708, 5.832], [10.99, 5.763, 10.672], [3.741, 12.512, 0.196], [6.871, 10.998, 7.907], [12.006, 8.992, 8.339], [8.568, 7.238, 7.729], [4.507, 13.666, 3.85], [10.076, 11.463, 13.218], [7.586, 2.573, 1.043], [11.815, 11.699, 5.328], [10.748, 10.503, 1.864], [4.045, 10.778, 6.443], [0.633, 3.097, 3.42], [0.284, 10.68, 0.846], [0.76, 5.072, 11.24], [3.856, 1.648, 1.542], [6.939, 8.59, 4.784], [0.664, 14.278, 2.202], [8.414, 4.15, 12.614], [12.267, 3.491, 12.942]], "Te": [[1.622, 14.579, 6.788], [6.254, 14.713, 9.006], [2.007, 6.986, 14.602], [13.85, 8.571, 11.977], [11.617, 3.778, 1.705], [0.101, 6.734, 5.879], [5.897, 1.148, 13.069], [5.704, 11.593, 12.305], [7.843, 12.74, 5.645], [0.518, 11.198, 5.064], [11.466, 7.773, 5.024], [11.969, 14.545, 0.13], [8.909, 1.369, 6.623], [10.416, 12.609, 8.673], [5.144, 4.029, 9.781], [3.728, 9.32, 2.622], [2.153, 1.452, 10.892], [8.583, 4.898, 4.481], [8.519, 14.4, 3.38], [14.223, 11.432, 8.577], [4.264, 3.985, 13.424], [12.786, 0.576, 8.322], [4.078, 6.587, 6.866], [2.461, 14.356, 13.885], [3.484, 9.804, 12.811], [10.009, 7.465, 14.07], [0.433, 2.967, 14.249], [12.486, 0.264, 4.16], [1.253, 3.759, 7.899], [12.783, 14.394, 12.356], [10.111, 0.847, 11.29], [9.262, 3.408, 8.408], [7.765, 13.903, 13.006], [6.979, 11.231, 1.432], [0.282, 12.868, 12.817], [2.024, 8.427, 9.029], [5.071, 5.52, 2.685], [9.205, 6.301, 2.043]]}}, "notes_on_the_results": {"why_null": "Values of hse06_gap_between_levels_at_gamma_ev that aren't known to be sound are left out. Values of youngs_modulus_gpa, bulk_modulus_gpa and shear_modulus_gpa that aren't known to be sound are left out."}, "run_times": ["melt and quench on a learned NEP in LAMMPS, and an anneal on PET-MAD-S 1.6, 6 runs (100 atoms): 1,086 to 1,460 s each on 4 vCPUs (Intel Xeon).", "r²SCAN+rVV10 relaxation in our DFT code, 6 runs (100 atoms): 132 to 391 s each on 8 vCPUs (AMD EPYC, Intel Xeon).", "r²SCAN optical spectrum and HSE06 levels in our DFT code, 6 runs (100 atoms): 135 to 324 s each on 16 vCPUs (AMD EPYC, Intel Xeon)."]}